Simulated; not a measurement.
{"defect": "a dangling bond on Si, backed by two Si and one Ge", "passivant": "O", "place": "0.8 Å into the Si₀.₅Ge₀.₅ from interface 2, strained Si₀.₅Ge₀.₅(001) under SiO₂", "stack": "SiO₂ on strained Si₀.₅Ge₀.₅(001)", "series": ["one dangling bond's passivants (at H110, a dangling bond on Si, backed by two Si and one Ge) in a stack of SiO₂ on strained Si₀.₅Ge₀.₅(001), by the passivant", "O on the dangling bonds in a stack of SiO₂ on strained Si₀.₅Ge₀.₅(001)", "O, at the dangling bond that H110 leaves in a stack of SiO₂ on Si(001) (model 3), and in stacks of the same bonding, by the channel's share of Ge"], "model": "The clean cell has 208 atoms and is 10.9 × 10.9 Å in the plane. It repeats 18 Å of Si₀.₅Ge₀.₅ and 12 Å of amorphous SiO₂, with no vacuum. In the plane the Si₀.₅Ge₀.₅ has r²SCAN's lattice constant of Si (a = 5.444 Å). The alloy is ordered, but its atoms that bond to the film's anions are all Si, and so are those that bear H. Its band edges are those of a 16-atom cell, which in r²SCAN lay within 0.06 eV (about 10% of the gap) of the mean of six random 64-atom ones. The film is one small, fully bonded network of about 2.2 g/cm³, which stands in for the glass. The channel's atoms with one, two and three bonds to O number 2, 5 and 2 at interface 1, and 2, 5 and 0 at interface 2. The cell has the bonds of a model of SiO₂ on Si(001). That is one of 48 networks that were annealed by switching bonds under a model of springs, with six H atoms on chosen sorts of site. The learned potential PET-MAD relaxed the lowest, and r²SCAN chose among eight for a low energy, a clean gap, a small field in the channel and a usual density. The cell was aged until 47 anneals and pushes with PET-MAD proposed nothing that r²SCAN put 0.01 eV lower. r²SCAN then relaxed its atoms and its period. A real interface has many local structures, and this is only one. The disorder of so small a cell leaves a built-in field of about 0.5 V/nm in the film, in HSE06, which shifts its levels with depth.", "method": "Plane-wave PAW DFT in our DFT code, with waves that fade out about a cutoff of 510 eV and end at 561, the one k-point (¼, ¼, ¼) and 0.01 eV of Gaussian smearing. The meta-GGA r²SCAN and the screened hybrid HSE06 each relaxed all the atoms, at a fixed lattice. The learned potential PET-MAD, which knows no charge, relaxed 11 starts of the bare defect and 42 with the passivant, and proposed their forms. Rough neutral single points, and then the relaxed states' orbitals, suggested which charges could be stable with the Fermi level between about -1.6 and 2.5 eV on HSE06's scale below. No charge past ±4 was tried, nor past ±2 in a cell that differs from the clean one only by an O atom or an added H. r²SCAN relaxed the likeliest forms, and any that were built by rule, with the charge +1, 0 or −1 when bare and 0 or −1 with the passivant. In each charge that the passivated one held, it also relaxed any new form among the lowest two that another learned potential found from those forms and 32 or more distortions. For the passivated defect that search had two rounds, whose starts and forms are counted together, repeats included. The second had more and other distortions, and handed up to twice as many forms to r²SCAN. HSE06 relaxed the lowest of them, and further starts. Each charge's lowest state was then solved again with a free spin and a search for lower electronic states. A charge counts only if it stays at the defect, and its periodic images are removed by this study's own solution of Komsa and Pasquarello's model for layered dielectrics. The single points are only of the charges that HSE06 holds. So small a cell can't show a shallow level. A layer's band edges are calculated apart, in the same functional on a k-mesh, and lined up by the potential at its inner atoms. They are the bulk material's, and lack a thin layer's confinement, though a monolayer's are those of the lone sheet. A crystal's have r²SCAN's shift from spin–orbit coupling, which nothing else has, and a glass's lie in the tails of its bands. No energy has vibrations or temperature.", "known_errors": "Against 10 measured activation energies of H₂'s reaction with dangling bonds and of the H's loss, with zero-point terms, HSE06 was 0.35 eV off on average (16% of their size). That missed our marks, but beat predicting no change between like cases. The others' mean misses were: HISS 0.36 eV (17%), r²SCAN 0.39 eV (18%). At the Si and Ge of a channel, its barriers counted from H₂ in the gas were on average 0.33 eV too low (21%), and its energies to free an H atom 0.48 eV too high (18%). Some of the measured barriers count from H₂ dissolved in the oxide, which could move that first error by 0.1 eV (6%) either way. Those are all in Si, SiGe, SiC or SiO₂, and no other material's, passivant's or step's energy was checked. r²SCAN's anharmonic X–H stretches were on average 2.6% from 12 measured ones, some of them on free surfaces. That failed our check, as it did no better between like cases than predicting no change. Against 10 measured levels of dangling bonds at Si and SiC under SiO₂, HSE06 was 0.58 eV off on average (28% of the gap). That failed our check, as it did no better between like cases than predicting no change. On Si its +1/0 levels were on average 0.31 eV too low (28%), and its 0/−1 levels 0.13 eV too high (12%). On SiC those of a C adatom over a second-layer C, which may not be the measured centre, were 2.01 eV too high (62%). Against 46 measured levels of main-group defects in bulk crystals, placed in the middle of such stacks' channels, HSE06 gave a value for 43, and was 0.13 eV off on average (7% of the gap). That missed our marks, but beat predicting no change between like cases. Against 24 measured levels of transition metals placed likewise, HSE06 was 0.18 eV off on average (13% of the gap). That passed our check. Against 9 measured levels in insulators, which are less surely assigned, HSE06 gave a value for 7, and was 0.54 eV off on average (8% of the insulator's calculated gap), mostly too low. That missed our marks, but beat predicting no change between like cases. Against 36 measured valence offsets at insulators, HSE06 was 0.73 eV off on average (36% of their size), mostly too low. That missed our marks, but beat predicting no change between like cases. HSE06's isotropic hyperfine couplings were a median of 22% from 9 measured ones. That missed our marks, but beat predicting no change between like cases. This stack's HSE06 barrier for electrons from Si₀.₅Ge₀.₅ into amorphous SiO₂, as a mean over its interfaces, is 0.70 eV (23%) under one laboratory's measurement. A 4×4 k-mesh moved r²SCAN's formation energies of seven defects by up to 0.03 eV (about 1%) in a stack on Si that is 12 Å wide, and a Si vacancy's by 0.18 eV (about 5%) in one of 11 Å. The search for forms had one round unless the method says two, and it can miss a lower one, above all in a glass. After one round, a harder search put some charge over 0.1 eV lower in r²SCAN in 18 of 70 random defects, by 0.55 eV on average (19% of those formation energies) and up to 1.3. After two, a third round did so in 8 of 50 others, by 0.47 eV on average (23% of those formation energies) and up to 1.0. A state with fewer than two unpaired electrons had our DFT code's light search for lower electronic states, and its standard one lowered none of 180 such states. In 139 defects, VASP's r²SCAN levels on the same structures differed by 0.02 eV on average (0.8% of the first layer's HSE06 gap). In 73 cases drawn at random, a wider search from another seed found a passivated form over 0.1 eV lower in r²SCAN for 21, by up to 3.44 eV (74% of its binding energy). In 69 cases, VASP's r²SCAN binding energy on the same structures differed by 0.03 eV on average (0.5%).", "notes": ["The stack was built round an H atom at this site, so a larger passivant may have less room than one that was there as the insulator grew.", "In each charge the search preferred forms in which the passivant stays as a cap on that atom. One with other bonds can be lower.", "In HSE06 the passivant isn't only a cap, as it also bonds to other atoms: in charge −1, Si128. Such a charge's energies aren't those of one bond.", "Bare: At a level outside the gap of Si₀.₅Ge₀.₅, one of the two charges would in time give its carrier to those bands. It stays at the defect here, since this thin cell's gap is wider or its own atoms hold it.", "With the passivant: None of the other charges that were tried gave HSE06 a deep level in that range. This cell can't show a shallow level.", "With the passivant: The defect may have further levels in its own layer's wider gap, since a charge whose orbital lies in the bands of Si₀.₅Ge₀.₅ can't be kept on it here."], "conventions": "Edges, levels and orbitals count from each functional's own valence edge of Si₀.₅Ge₀.₅, where that layer comes nearest to the bare defect. A built-in field makes that edge vary with depth, which moves any energy that changes the charge. A binding energy is what it takes to remove the passivant, and a reaction energy is negative where passivation gives energy off. An energy at an edge or at mid-gap has the Fermi level there in Si₀.₅Ge₀.₅, and each defect in its lowest held charge. Atoms keep their numbers in the clean stack, added ones follow those, and z runs across the layers. Each near atom is at its periodic image nearest the defect, so a bond may cross the cell's edge. An IAO charge is an atom's charge in our DFT code's intrinsic atomic orbitals.", "band_edges_eV": {"HSE06": {"Si₀.₅Ge₀.₅": {"valence": 0.0, "conduction": 0.74}, "amorphous SiO₂": {"valence": -4.68, "conduction": 2.8}}, "HISS": {"Si₀.₅Ge₀.₅": {"valence": 0.0, "conduction": 0.98}, "amorphous SiO₂": {"valence": -5.21, "conduction": 3.33}}, "TASK": {"Si₀.₅Ge₀.₅": {"valence": 0.0, "conduction": 0.72}, "amorphous SiO₂": {"valence": -4.43, "conduction": 4.07}}, "r²SCAN": {"Si₀.₅Ge₀.₅": {"valence": 0.0, "conduction": 0.42}, "amorphous SiO₂": {"valence": -4.05, "conduction": 2.32}}, "G₀W₀ from HSE06, in the bulk crystal, on HSE06's scale, with no like correction to the defect's levels": {"known_error": "G₀W₀'s edges aren't shown to be better than the hybrids'. It has no vertex terms or vibrations, its gap of Si is 1.41 eV, or 26% over the 1.12 measured at room temperature, and a start from r²SCAN made seven crystals' gaps 6 to 15% narrower.", "Si₀.₅Ge₀.₅": {"valence": -0.55, "conduction": 0.43}}}, "binding_energy_eV": {"against a free O atom": {"with both in charge −1": {"HSE06": 6.06, "HISS": 6.17, "r²SCAN": 6.36}, "at the valence edge": {"HSE06": 5.65, "HISS": 5.45, "r²SCAN": 6.16}, "at mid-gap": {"HSE06": 6.02, "HISS": 5.94, "r²SCAN": 6.36}, "at the conduction edge": {"HSE06": 6.06, "HISS": 6.17, "r²SCAN": 6.36}}}, "reaction_energy_at_mid-gap_eV": {"exchanging atoms with O₂ molecules": {"HSE06": -3.3, "HISS": -3.41, "r²SCAN": -3.53}, "from H₂O, giving off H₂": {"HSE06": -0.69, "HISS": -0.65, "r²SCAN": -1.04}}, "effect on the gap of Si₀.₅Ge₀.₅": {"bare, it has a deep level in the gap; with the passivant, it has the charge −1 across the gap, as a fixed charge or an ionised acceptor": ["HSE06", "HISS", "r²SCAN"]}, "lowest_held_charges_as_the_Fermi_level_rises_through_that_gap": {"bare": {"HSE06": ["0", "−1"], "HISS": ["0", "−1"], "TASK": ["0", "−1"], "r²SCAN": ["0", "−1"]}, "passivated": {"HSE06": ["−1"], "HISS": ["−1"], "r²SCAN": ["−1"]}}, "charge_transition_levels_eV": {"bare": {"+1/0": {"HSE06": -0.44, "HISS": -0.41, "TASK": -0.66}, "0/−1": {"HSE06": 0.41, "HISS": 0.72, "TASK": 0.32, "r²SCAN": 0.2}}, "passivated": "No deep level was found."}, "agreement_of_the_functionals": {"spread_of_the_binding_energy_at_mid-gap": "0.42 eV, or 7% of HSE06's binding energy", "all_give_the_reaction_with_the_elements_one_sign": true, "all_give_one_effect_on_the_gap": true}, "bare_at_mid-gap_in_HSE06": [{"charge": "0", "net_spin_moment_mu_B": 1, "atoms": [{"atom": "Si7", "bonds_angstrom": {"Si16": 2.35, "Ge15": 2.381, "Si8": 2.4}, "bond_angles_degrees": [106.2, 108.3, 111.8], "iao_charge": 0.01, "iao_charge_in_the_clean_stack": 0.12}], "largest_move_of_a_host_atom_angstrom": {"within 5 Å": 0.1, "beyond": 0.06}, "hirshfeld_spins": {"Si7": 0.57}, "hyperfine_couplings_MHz": [{"atom": "Si7", "isotope": "Si-29", "isotropic": -310.5, "principal_values": [-448.6, -242.9, -239.9]}, {"atom": "Si23", "isotope": "Si-29", "isotropic": -38.9, "principal_values": [-44.3, -36.7, -35.7]}, {"atom": "Si8", "isotope": "Si-29", "isotropic": -22.0, "principal_values": [-33.9, -17.1, -15.1]}, {"atom": "Ge24", "isotope": "Ge-73", "isotropic": -19.0, "principal_values": [-21.0, -18.4, -17.7]}], "localised_orbitals": [{"eV": 0.74, "spin": "down", "filling": 0.0, "share_on_the_near_atoms": 0.71, "largest_shares": {"Si7": 0.38, "Si8": 0.07}}], "included_correction_for_periodic_images_eV": 0.0}], "passivated_in_HSE06": [{"charge": "−1", "net_spin_moment_mu_B": 0, "atoms": [{"atom": "O209", "bonds_angstrom": {"Si7": 1.598, "Si128": 1.788}, "bond_angles_degrees": [135.1], "iao_charge": -0.9}, {"atom": "Si7", "bonds_angstrom": {"O209": 1.598, "Ge15": 2.393, "Si16": 2.406, "Si8": 2.466}, "bond_angles_degrees": [101.3, 104.2, 104.8, 111.7, 113.2, 119.7], "iao_charge": 0.67, "iao_charge_in_the_clean_stack": 0.12}], "new_bonds_angstrom": {"Si7–O209": 1.6, "Si128–O209": 1.79}, "largest_move_of_a_host_atom_angstrom": {"within 5 Å": 0.56, "beyond": 0.27}, "included_correction_for_periodic_images_eV": 0.1, "near_atoms_angstrom": {"O209": [-0.25, -0.17, -0.74], "Si7": [0.25, 0.17, 0.74], "Si128": [-1.28, -1.44, -1.47], "O175": [-1.8, -1.83, 0.07], "Ge15": [-1.48, 1.15, 2.07], "Si8": [1.97, 1.94, 0.8], "Si16": [1.14, -1.59, 2.12], "O186": [0.09, -2.13, -2.09], "O167": [-2.15, -0.28, -2.29], "O185": [2.26, 2.48, -0.74], "O146": [2.65, -1.19, -2.23], "Si116": [1.44, -2.07, -2.91], "O170": [-0.75, 3.01, -2.45], "O181": [-2.23, -2.79, -2.2], "O159": [0.35, 1.17, -4.19], "Si23": [-0.22, 2.45, 3.62], "Ge24": [2.57, -0.3, 3.54], "Si14": [1.2, 3.68, 2.25], "Si130": [-3.01, 0.45, -3.41]}}], "charges_tried_and_not_held_with_the_passivant": {"HSE06": {"0": "a hole lay in the stack's own filled states, wholly or in part"}, "r²SCAN": {"0": "a hole lay in the stack's own filled states, wholly or in part"}}, "run_times": ["r²SCAN relaxation in our DFT code, 9 runs (207 to 208 atoms): 57 to 221 s each on 16 vCPUs (AMD EPYC).", "search of the defect's forms with the learned potential PET-MAD, 3 runs (207 to 208 atoms): 177 to 256 s each on 16 vCPUs (AMD EPYC).", "r²SCAN single point with a search for lower states in our DFT code, 6 runs (207 to 208 atoms): 113 to 323 s each on 16 vCPUs (AMD EPYC).", "r²SCAN rough single points on the proposed forms in our DFT code, 2 runs (207 to 208 atoms): 33 to 112 s each on 16 vCPUs (AMD EPYC, AMD EPYC 9755).", "HSE06 relaxation in our DFT code (208 atoms): 292 s on 16 vCPUs (AMD EPYC).", "HSE06 single point with a search for lower states in our DFT code, 3 runs (207 to 208 atoms): 31 to 39 s each on one H200.", "HSE06 relaxation in our DFT code (207 atoms): 25 s on one H200.", "HSE06 relaxation in our DFT code, 4 runs (207 to 208 atoms): 15 to 25 s each on one H100.", "HSE06 single point with a search for lower states in our DFT code, 2 runs (207 to 208 atoms): 37 to 42 s each on one H100.", "HISS single point with a search for lower states in our DFT code, 4 runs (207 to 208 atoms): 53 to 64 s each on one H100.", "HISS single point with a search for lower states in our DFT code (207 atoms): 49 s on one H200.", "TASK single point with a search for lower states in our DFT code, 4 runs (207 to 208 atoms): 99 to 520 s each on 16 vCPUs (AMD EPYC).", "r²SCAN relaxation in our DFT code, 3 runs (208 atoms): 13 to 25 s each on one H100.", "relaxations with a learned potential, and not DFT, 2 runs (208 atoms): 4 to 10 s each on one shared H100.", "r²SCAN single point with a search for lower states in our DFT code (208 atoms): 12 s on one H100."]}